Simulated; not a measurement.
{"formula": "Fe2Zn", "space_group": "I4/mmm", "property": "magnetic ground state among collinear orders", "method": {"name": "r²SCAN", "program": "dft", "known_error": "On metals of V to Ni other than oxides and halides in our tests, it told rightly whether a magnet has a net moment or is an antiferromagnet in 82 of 96, made strong magnets' net moments 14% too large on average, and gave moments to 13 of 22 that have no magnetic order. Its competing phases and elements may have used any of our builds. Put on one zero, their energies agreed within 0.13 meV per atom in nine of ten, but about one magnetic run in fifty ended in another state."}, "notes": ["The moments are spins alone, and a site's is that within a sphere whose radius is about 0.4 of its atom's shortest bond.", "Moments that are too large can reverse the polarisation's sign, as they do in iron.", "r²SCAN puts the magnetic metals Cr, Fe and Co too low in energy beside many of their compounds, so one that has been made can seem unstable, most of all where that element is among its competing phases.", "In our tests r²SCAN made most magnetic metals' net moments too large, a few by over half. A weak moment can be several times too large, and even a large one may not be real."], "caution": "Some of these results are doubtful; see the notes after them.", "structure": {"cell": {"a": 2.981, "c": 8.345}, "sites": [["Fe", "4e", 0, 0, 0.3234], ["Zn", "2a", 0, 0, 0]], "relaxed_in": "r²SCAN", "starting_structure": "a calculated one from the Alexandria database"}, "values": {"magnetic_order": "ferromagnetic", "kind_of_order_is_decided_in_this_method": true, "net_moment_μB_per_formula_unit": 5.14, "magnetisation_T": 1.62, "site_moments_μB": {"Fe": 2.74, "Zn": -0.09}, "spin_polarisation_at_fermi_level_percent": -48, "list_of_orders": [{"order": "parallel spins", "energy_meV_per_magnetic_atom": 0}, {"order": "spins opposed in none of the Fe–Fe pairs at 2.44 Å and 1/5 at 2.97 Å", "energy_meV_per_magnetic_atom": 73}, {"order": "spins opposed in 1/4 of the Fe–Fe pairs at 2.44 Å and 2/5 at 2.97 Å", "energy_meV_per_magnetic_atom": 131}, {"order": "spins opposed in half of the Fe–Fe pairs at 2.44 Å and 2/5 at 2.97 Å", "energy_meV_per_magnetic_atom": 172}, {"order": "spins opposed in all of the Fe–Fe pairs at 2.44 Å and none at 2.97 Å", "energy_meV_per_magnetic_atom": 490}]}, "ground_state": {"method": "r²SCAN", "program": "dft", "energy_above_hull_meV_per_atom": 61}, "notes_on_the_results": {"notes": ["By their coarse meshes of k-points, the list's energies can be several meV off.", "The polarisation is averaged over about 0.1 eV, and is negative since it favours the minority spin.", "Another structure of this formula, one from Alexandria in space group P-3m1, lies 14 meV per atom below the crystal.", "This is the lowest state found from 11 collinear starts. The list's distances and energies, per Fe, are from rougher runs with fewer k-points, on the structure relaxed from parallel spins. With the two compared states relaxed and with the full k-points, the best other state lies 61 meV per Fe higher. The list leaves out further states, from +250 up."]}}